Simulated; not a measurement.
{"formula": "SmAu2In", "space_group": "Fm-3m", "property": "surface energy and work function", "of": {"face": "(1 0 0)", "termination": "half a plane of Au, with SmIn at 1.76 Å beneath it as cut"}, "method": {"name": "r²SCAN on a slab", "program": "our DFT code", "known_error": "In our r²SCAN tests, work functions were 0.2 eV too low on average and up to 0.7 (37 faces of 16 crystals), and five elements' mean surface energies within 21% of measurement; compounds' are untested."}, "notes": ["The surface stress is rough: in our test on one face of a metal, it went from 0.8 to 1.9 N/m with the mesh and the thickness.", "The cut leaves half of one plane on each side, and a face that ends in a whole plane can have very different values.", "The cut breaks 24.3 Au–Au (3.51 Å), 16.2 Au–In (3.04 Å), 16.2 Sm–Au (3.04 Å) and 8.1 Sm–In (3.51 Å) bonds per nm², for the two new faces together.", "The slab is bare and stoichiometric. A learned potential (PET-OMat) chose its cut and starting positions, from which r²SCAN relaxed it. A reconstruction may have been missed, and no other thickness was tried.", "The values leave out spin–orbit coupling.", "The remaining notes are on the crystal's structure and ground state.", "Sm is calculated as trivalent, with its 4f electrons held in the core, so their moment and levels are left out. Its PAW file is pslibrary's, regenerated with an added f projector that was set by agreement with VASP.", "The ground state's values with spin–orbit coupling are our DFT code's without it, plus the changes that VASP finds in r²SCAN, since our DFT code can't add it with our PAW files that hold 4f electrons in the core."], "values": {"surface_energy_J_per_m2": 1.17, "work_function_eV": 4.24, "tensile_surface_stress_averaged_over_directions_N_per_m": 0.5, "outer_atoms_move_out_from_slab_middle_A": {"Au": -0.27}}, "structure": {"cell": {"a": 7.026}, "sites": [["Sm", "4a", 0, 0, 0], ["Au", "8c", 0.25, 0.25, 0.25], ["In", "4b", 0.5, 0.5, 0.5]], "relaxed_in": "r²SCAN", "starting_structure": "a measured one from the Crystallography Open Database", "slab": {"atoms": 16, "thickness_A": 14.1, "surface_cell": {"a": 4.97, "b": 4.97, "gamma": 90.0}}}, "ground_state": {"method": "r²SCAN", "program": "our DFT code", "energy_above_hull_meV_per_atom": 0, "magnetic_order_without_4f_moments": "none"}, "notes_on_the_results": {"notes": ["Another cut of this face gives 1.16 J/m², as the mean of its two sides."]}, "run_times": {"this_property": ["The learned potential PET-OMat, first guess at the structure, which DFT may not use (4 atoms): 6 s on 4 vCPUs (AMD EPYC).", "The learned potential PET-OMat, screening and relaxations of candidate slabs, 3 runs (at most 112 atoms): from 25 s (1 face) to 1.8 min (8 faces) on 16 vCPUs (AMD EPYC), summing to 2.7 min.", "Our DFT code, r²SCAN relaxation in a fixed cell, 5 runs (cell with vacuum): from 21 s (16 atoms, 64 k-points, 4 steps) to 1.8 min (32 atoms, 40 k-points, 7 steps) on 16 vCPUs (Intel Xeon), summing to 3.7 min.", "Our DFT code, r²SCAN single point, 5 runs: from 27 s (16 atoms, 121 k-points, cell with vacuum) to 69 s (32 atoms, 77 k-points, cell with vacuum) on 16 vCPUs, summing to 3.4 min.", "Our DFT code, r²SCAN single point, 4 runs: from 53 s (4 atoms, 1,936 k-points) to 1.9 min (4 atoms, 2,376 k-points) on 4 vCPUs (Intel Xeon), summing to 5.7 min.", "Together these used 3.0 vCPU-hours.", "These runs were for 5 cuts of its faces together."]}}